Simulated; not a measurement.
{"formula": "BiIn2SbTe4", "space_group": "P2/m", "property": "Seebeck coefficient against doping and temperature", "of": {"carriers": "holes"}, "method": {"name": "Boltzmann equation at a constant relaxation time, on HSE06's bands with spin–orbit coupling, as our own script fitted them to its levels and r²SCAN's", "program": "The DFT code and BoltzTraP2 26.3.1", "known_error": "In our tests on five undoped semimetals at 300 K, it had the wrong sign in two, and missed the measured coefficients by 8 to 79 μV/K, while it gave another, Fe₂VAl, a false gap of about 1 eV. In later tests with the DFT code on ScAs and WSi₂, whose bands overlap by over 1 eV, it had the right signs, and missed their small coefficients by up to 7 μV/K. In our tests on 16 doped crystals with gaps under 1 eV in r²SCAN, it missed 66 measured coefficients by 20 μV/K in the median, and nine in ten by under 70."}, "notes": ["BoltzTraP2 interpolated the bands from 834 k-points that symmetry leaves distinct, and misses further points near the edges by about 17 meV.", "Each mass is that of one parabolic band with as many holes and the same conductivity or Seebeck coefficient. Those are of the holes alone, and count the undoped crystal's own among them.", "The values without an axis are for grains of all orientations side by side. In so low a symmetry the axes are the conductivity's principal ones, which are found anew at each doping and temperature.", "While one sign of carrier conducts, the coefficient depends on how the relaxation time changes with energy, and not on its length. The second set of values has scattering in proportion to the density of states, which in doped crystals missed measurements by more, nearly always falling short, and sometimes had the wrong sign. Among undoped semimetals it had the measured sign in CoSi, NbP, NbAs, TaAs and ScAs, but on r²SCAN's bands not in Fe₂VAl.", "Doping only moves the Fermi level in the static crystal's bands, which is crude at 10²¹ per cm³. Phonon drag and polarons are left out, and whether the crystal can be so doped or so heated isn't calculated."], "caution": "Some of these results are doubtful; see the notes after them.", "values": {"seebeck_coefficient_microvolt_per_K": null}, "structure": {"cell": {"a": 7.767, "b": 4.486, "c": 7.802, "beta": 109.41}, "sites": [["Bi", "1a", 0, 0, 0], ["In", "1f", 0, 0.5, 0.5], ["In", "1g", 0.5, 0, 0.5], ["Sb", "1e", 0.5, 0.5, 0], ["Te", "2m", 0.2565, 0, 0.7588], ["Te", "2n", 0.252, 0.5, 0.2438]], "relaxed_in": "r²SCAN+rVV10", "starting_structure": "a calculated one from the Alexandria database"}, "ground_state": {"method": "r²SCAN+rVV10", "program": "dft", "energy_above_hull_meV_per_atom": 84, "magnetic_order": "none"}, "notes_on_the_results": {"notes": ["The interpolation misses further points near the edges by about 17 meV, which is more than our check allows. So the figures are only a guide, and aren't counted as this crystal's values.", "The bands are r²SCAN's, corrected by a fit to HSE06's own levels at 50 k-points. Near the edges the fit misses a point that is left out of it by about 9 meV, on average.", "The bands have an overlap of 0.06 eV, against an overlap of 0.06 eV in r²SCAN with spin–orbit coupling. A narrow gap or an overlap can change much with the method, and these results with it. HSE06 was made self-consistent on a thin k-mesh, which can widen a narrow gap by about 0.05 eV.", "Within 0.3 eV of their top, the valence bands have maxima at a point near k = (0, 0.39, 0) (2 valleys), at a point near k = (0.42, 0.19, 0.19) (4 valleys, 0.01 eV lower), at the zone-boundary point k = (0.5, 0.5, −0.5) (one valley, 0.13 eV lower), at a point near k = (0.33, 0, −0.52) (2 valleys, 0.19 eV lower) and further off at other points. Here k is in the reciprocal axes of the conventional cell. Valleys with a barrier of under 15 meV between them count as one.", "If the real crystal has a gap, even HSE06 may leave it too narrow or closed, since the structure was relaxed without one, which can move the bonds that set it.", "The undoped crystal's own electrons and holes change the coefficient by 10 μV/K or more up to 10¹⁹ per cm³ at 300 K, up to 10²⁰ at 600 K and up to 10²⁰ at 900 K, and the second set's often at heavier doping and lower temperature too. Those values hang on the overlap, and on giving electrons and holes the same relaxation time.", "The undoped values hang on the overlap, and the coefficient above all on the assumption that electrons and holes have the same relaxation time.", "The highest power factor is sought among the dopings of 10¹⁷ to 10²¹ per cm³ that give the coefficient the carriers' own sign, and leave the Fermi level within 0.5 eV of the overlap. At 300 and 600 K its coefficient is under 100 μV/K in size, so the carriers' own conduction of heat would leave a poor thermoelectric.", "The remaining notes are on the crystal's structure and ground state.", "The ground state's bands, in r²SCAN+rVV10, touch or overlap only slightly, and that functional can close a real gap.", "Spin–orbit coupling takes the ground state's density of states at the Fermi level from 0.04 to 0.09 per eV per atom."]}, "run_times": {"this_property": ["r²SCAN single point (8 atoms, 36 k-points): 13 s on 4 vCPUs (Intel Xeon).", "r²SCAN single point (8 atoms, 336 k-points): 12 s on 16 vCPUs (Intel Xeon).", "r²SCAN single point with band energies (8 atoms, 168 k-points, bands at 265 k-points): 16 s on 16 vCPUs (Intel Xeon).", "r²SCAN single point with band energies, 2 runs (8 atoms, 168 k-points): 31 s (bands at 10 k-points) and 52 s (bands at 42 k-points) on 4 vCPUs (Intel Xeon).", "r²SCAN+SOC single point with band energies, 13 runs (8 atoms, 224 k-points): from 29 s (bands at 54 k-points) to 1.8 min (bands at 90 k-points) on 16 vCPUs, summing to 12 min.", "Gaussian-process model of a hybrid's correction to the bands, 4 runs: 2 to 3 s each on 4 vCPUs (AMD EPYC), summing to 9 s.", "HSE06+SOC single point with band energies, 3 runs (8 atoms, 18 k-points, light settings): from 67 s (bands at 12 k-points) to 2.6 min (bands at 18 k-points) on 16 vCPUs (Intel Xeon), summing to 5.6 min.", "BoltzTraP2, band interpolation and Boltzmann transport (8 atoms, 8 bands, 834 irreducible k-points): 26 s on 4 vCPUs (AMD EPYC).", "BoltzTraP2, band interpolation and search for valleys (8 atoms, 8 bands, 834 irreducible k-points): 22 s on 4 vCPUs (AMD EPYC).", "Together these used 5.0 vCPU-hours."]}}